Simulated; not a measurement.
{"formula": "CuScSnTe3", "space_group": "Pnma", "property": "Mössbauer parameters", "of": {"nucleus": "119Sn"}, "method": {"name": "r²SCAN+rVV10", "program": "dft", "known_error": "In our tests its isomer shifts missed 27 measured ones by 0.12 mm/s on average, and its splittings were typically a quarter off, and too large for tin(II)."}, "notes": ["The parameters are for atoms at rest. Velocities are for the γ ray of 23.87 keV. The splitting has the sign of eQVzz, for the excited level's tabulated quadrupole moment Q of −132 mb (Stone, IAEA, INDC(NDS)-0833, 2021).", "The isomer shift is against CaSnO₃ or SnO₂, from the density at the nucleus by a straight line that is fitted to the measured shifts of 27 sites. How well it ranks similar crystals hasn't been tested.", "Spin–orbit coupling is left out, which can move the gradients at and beside Sn and Te. In our tests it moved some heavy elements' by next to nothing, and Bi's in Bi₂Se₃ by over half.", "The remaining notes are on the crystal's structure and ground state.", "r²SCAN+rVV10 puts Cu's and Ag's filled d levels too high, so such a compound's gap is typically 0.6 to 1.1 eV too narrow, and can close.", "With spin–orbit coupling a gap in r²SCAN+rVV10 is usually too narrow, so it needn't be nearer the real one than the gap without."], "caution": "The crystal's structure or ground state is in some doubt; see the notes after the results.", "structure": {"cell": {"a": 10.769, "b": 4.163, "c": 14.143}, "sites": [["Cu", "4c", 0.2445, 0.25, 0.2237], ["Sc", "4c", 0.0275, 0.25, 0.7413], ["Sn", "4c", 0.288, 0.25, 0.5041], ["Te", "4c", 0.0425, 0.25, 0.1157], ["Te", "4c", 0.27, 0.25, 0.8343], ["Te", "4c", 0.4208, 0.25, 0.104]], "relaxed_in": "r²SCAN+rVV10", "starting_structure": "a calculated one from the Open Quantum Materials Database"}, "values": {"sites": {"Sn": {"isomer_shift_mm_per_s": 3.69, "quadrupole_splitting_mm_per_s": -0.28, "Vzz_1e21_V_per_m2": 3.36, "asymmetry": 0.27, "Vzz_axis": "along c"}}}, "ground_state": {"method": "r²SCAN+rVV10", "program": "dft", "energy_above_hull_meV_per_atom": 43, "magnetic_order": "none"}, "notes_on_the_results": {"notes": ["By Löwdin's projections, Sn's valence shell holds 1.92 s and 1.79 p electrons, of which the p orbital along the axis of Vzz holds 0.58 electrons, and the two across it 0.61 each on average. These counts move charge from anions to cations, so they compare only between sites with like neighbours, and to about 0.03 electron. In our tests an imbalance of under 0.2 electron followed the gradient poorly. In a few test crystals an s electron was worth about +3.6 mm/s of shift, and a p electron −0.4.", "The remaining notes are on the crystal's structure and ground state.", "The ground state's band edges weren't searched for again with spin–orbit coupling, so its gap with that may be too wide."]}, "run_times": {"this_property": ["r²SCAN+rVV10 single point with electric field gradients (24 atoms, 72 k-points): 28 s on 16 vCPUs (Intel Xeon).", "r²SCAN+rVV10 single point (24 atoms, 72 k-points): 46 s on 16 vCPUs (Intel Xeon).", "Together these used 20 vCPU-minutes."]}}